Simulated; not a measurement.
{"step": "Ru(chd)(CO)3* + O* → Ru(chd)(CO)2* + CO2*", "covered_by": "O*, 12 in the cell, or 7.5 a nm²", "abbreviations": {"chd": "1,3-cyclohexadiene, C6H8"}, "face": "Ru(0001)", "about": "Part of a network of reactions for the thermal atomic layer deposition of Ru on itself. The slab was cut from the crystal at rev-vdW-DF2's lattice (a = 2.711, c = 4.276 Å), and is 6.4 Å thick, with its lowest 50% of atoms held. In rev-vdW-DF2's tests of this slab with Cl, CO and an adatom, a finer k-mesh than the energies' moved an energy of adsorption by up to 0.01 eV (0.5%), a wider cell (where the site was the same) by 0.01 eV (0.6%), and more held layers by 0.07 eV (3.3%), where the percentages are of those energies' mean size.", "method": "Plane-wave PAW DFT in our DFT code. rev-vdW-DF2 made the structures and vibrations, from starts that learned potentials proposed, and r²SCAN+rVV10, optB88-vdW and RPBE are single points on those structures. optB88-vdW is close kin to rev-vdW-DF2, so their agreement shows little. RPBE has no dispersion, so it binds large fragments too weakly, to the slab and to each other. A star marks what is adsorbed. Energies are electronic, with no zero-point energy unless they say so. PET-MAD ran with D3 dispersion. The slab is Ru100, with its lowest 50 atoms held, in a cell of 1.59 nm² by 25 Å, with a dipole correction. Its k-mesh is 2×2 shifted for structures and 3×3 shifted for energies, which are extrapolated from a Gaussian smearing of 0.2 eV. Each energy had a search for lower electronic states. rev-vdW-DF2's also tested for a magnet, and the other methods have spin only where it found one. In a bond or a structure the slab's atoms are marked (s) and the layer's (l), and z is from the slab's highest atom under the layer alone. Atoms count as bonded within 1.22 times the sum of their covalent radii plus 0.1 Å, and hollows of different stacking aren't told apart. Wavenumbers are with the slab held still, so by the reduced mass the stretch of a bond to one of its atoms is too low, by up to about half where that atom is much the lighter. The layer is held still too, so the stretch of a heavy atom's bond to one of its light atoms can be several times too low. The layer's copies are spectators, and whatever the equation names is added to them. Every structure has that same count, which stay whole on the slab but are arranged anew, and its energy is taken against the layer alone, as its own search arranged it, which needn't be the lowest way. What is added can squeeze the spectators into the rest of a small cell, which can cost more than on a wide face at this coverage. Only a metal atom that is added, bare or in a complex, may bond to spectators, and not if one of its ligands is their like. Any other bond to one counts as another species, and so as another step. Whether such a layer would form, or last at a process's temperature, isn't tested here. Each reactant and product is at its lowest found, in a cell of its own with the whole layer. But Ru(chd)(CO)3* was sought by landing the free molecule, so a lower form may lie behind a barrier. A path may pass through such a form, and the values still count from the given one.", "the_layer_alone_in_rev-vdW-DF2": {"copies_by_their_bonds": {"O to 3 Ru": 12}}, "search": "The learned potential PET-MAD began 18 scans and 40 guesses with the bonds half made, and refined the lowest. DFT tried 2 of its lowest paths, and a lower one may exist. Moves between sites, of the spectators too, are taken to be faster than the step.", "known_errors": ["Against 15 barriers of small molecules on Ru, Rh, Ir and NiAl, derived from measurements (three are those of functionals that match molecular beams, one of them RPBE), the mean absolute error was 0.41 eV (46% of the mean size) in rev-vdW-DF2, 0.50 (55%) in r²SCAN+rVV10, 0.35 (39%) in optB88-vdW and 0.16 (18%) in RPBE. On average rev-vdW-DF2 put the 7 from the gas 0.56 eV (77%) too low, the 5 splittings on the surface 0.29 eV (31%) too low and the 3 recombinations 0.28 eV (22%) too high. In rev-vdW-DF2, 29 differences between them of over 0.2 eV (0.87 on average) were 58% off, and 86% had the right sign. So rev-vdW-DF2 missed our pass mark (0.2 eV and 25%, with differences under 50% off and 85% right in sign). RPBE met it. Trends between faces are barely tested. No measured case had a halogen, a precursor or a large ligand, or was on Mo or a silicide.", "In all 26 whole reactions that were checked against tabulated enthalpies (of metal halides, carbonyls and RuO₄), all four methods put the way from the gaseous precursor to the film too far uphill, by a mean 1.6 to 1.9 eV a molecule (47% to 57% of the mean size). Their spread doesn't show this error, and how it's shared among the steps is unknown.", "That check is of clean faces. Among spectators only two values were checked, water's binding among O on Ru and CO's barrier to burning among O on Rh (with 0.44 of a layer, against the measured 0.5), and the mean absolute error was 0.18 eV (20% of the mean size) in rev-vdW-DF2, 0.33 (37%) in r²SCAN+rVV10, 0.18 (21%) in optB88-vdW and 0.27 (30%) in RPBE. These are too few for a pass.", "A lower arrangement may exist. A fragment that is no step's reactant has seldom had such a start.", "Of 161 random states and tops on covered faces, a search twice as long from another seed found one lower by over 0.1 eV for 29 (18%), by 1.12 eV at most, and only a higher one for 25. It found one for 1 of the 2 that had none.", "In 14 random cases with no spin in the narrower cells, VASP's r²SCAN+rVV10 gave the saddles' heights over their two ends within 0.008 eV of this program's on average (1.0% of their mean size), and 0.04 eV at worst."], "outcome": "The top is a saddle that was converged on DFT's forces, with a negative curvature along its mode. DFT relaxations from its two sides gave the structures before and after it. Those could stop at 0.05 eV/Å, so either may be a shelf and no true minimum. It's the highest point of a path of several stages, not all of which DFT followed.", "top_above_the_reactants_eV": {"covered": {"rev-vdW-DF2": 2.1, "r²SCAN+rVV10": 2.18, "optB88-vdW": 2.03, "RPBE": 2.12, "range": "0.15 eV, 7% of their mean size (0.15 eV without RPBE)"}}, "rates": {"about": "By transition-state theory, at kT/h over the highest in free energy of the top and the two sides, with no tunnelling, diffusion or count of equivalent paths. Where two fragments meet, a constant is per site, and is to be multiplied by both coverages. The adsorbate's atoms vibrate harmonically on a rigid slab, with imaginary modes and those under 50 cm⁻¹ raised to that, which understates the entropy of what is loosely bound. They leave out the layer's own vibrations and the entropy of its arrangements. The products apart have no energy here, so no rise to them is counted.", "°C": [200, 300, 400], "forward": {"rev-vdW-DF2_zero_point_change_to_the_top_eV": -0.04, "rev-vdW-DF2_prefactor_over_the_top_at_300_°C_per_s": "1.8e+13", "log10_rate_constant_per_s": {"rev-vdW-DF2": [-8.7, -4.9, -2.1], "r²SCAN+rVV10": [-9.6, -5.6, -2.7], "optB88-vdW": [-8.0, -4.3, -1.6], "RPBE": [-9.0, -5.1, -2.3], "range": [1.6, 1.3, 1.1], "range_without_RPBE": [1.6, 1.3, 1.1]}}}, "in_rev-vdW-DF2": {"apart": {"Ru(chd)(CO)3*": "Ru to 3 Ru; C to 1 Ru; C to 3 Ru (×2); O to 1 Ru (×2)", "O*": "O to 3 Ru"}, "along_the_path": {"before": {"eV_against_the_top_on_the_structures_mesh": -1.54, "parting_Ru1–C20_Å": 2.08, "forming_C20–O22_Å": 3.08, "bonded": "Ru to 3 Ru; C to 1 Ru; C to 3 Ru (×2); O to 1 Ru (×2); O to 3 Ru"}, "top": {"eV_against_the_top_on_the_structures_mesh": 0.0, "parting_Ru1–C20_Å": 2.99, "forming_C20–O22_Å": 1.7, "bonded": "Ru to 3 Ru; C to 1 Ru; O to 1 Ru (×2); C to 3 Ru; C to 2 Ru; O to 2 Ru"}, "after": {"eV_against_the_top_on_the_structures_mesh": -0.69, "parting_Ru1–C20_Å": 2.68, "forming_C20–O22_Å": 1.32, "bonded": "Ru to 3 Ru; C to 1 Ru; C to 3 Ru; O to 1 Ru; C to 2 Ru; O to 2 Ru"}}, "at_the_top": {"bonds_to_the_slab_Å": {"Ru1–Ru(s)": [2.7, 2.8, 2.96], "C16–Ru(s)": [1.99], "O17–Ru(s)": [2.3], "C18–Ru(s)": [2.1, 2.25, 2.38], "O19–Ru(s)": [2.19], "C20–Ru(s)": [2.06, 2.25], "O22–Ru(s)": [2.06, 2.06]}, "own_bonds_Å": {"Ru1–C2": 2.18, "Ru1–C4": 2.17, "C2–C4": 1.43, "Ru1–C6": 2.21, "C4–C6": 1.44, "C6–C8": 1.5, "C8–C11": 1.53, "Ru1–C14": 2.3, "C2–C14": 1.42, "C11–C14": 1.51, "Ru1–C16": 2.05, "C16–O17": 1.22, "Ru1–C18": 2.05, "C18–O19": 1.25, "C20–O21": 1.19, "C20–O22": 1.7}, "bader_charge_e": -1.21, "bader_charges_e": {"Ru1": 0.64, "C2": -0.08, "C4": -0.1, "C6": -0.06, "C8": 0.06, "C11": 0.06, "C14": -0.08, "C16": 0.57, "O17": -1.09, "C18": 0.44, "O19": -1.06, "C20": 0.94, "O21": -1.1, "O22": -0.77}, "work_function_eV": {"the_layer_alone": 6.06, "with_it": 5.25}, "wavenumbers_cm-1": "512i 56 65 82 102 116 130 141 149 160 202 212 254 266 283 298 312 328 339 345 355 373 389 410 440 445 456 524 543 557 591 594 772 836 845 853 881 932 945 992 1000 1010 1063 1114 1129 1163 1216 1261 1305 1330 1390 1406 1408 1427 1443 1456 1545 1715 2915 2927 2961 3026 3066 3088 3098 3108", "to_the_nearest_spectators_Å": ["O22–O(l) 2.77", "H9–O(l) 2.92", "O22–O(l) 3.04"]}}, "notes": ["Some of the clean face's values are from a cell of another width.", "The clean face's top is no saddle."], "doubts": ["Some of these results are doubtful; see the notes after them."], "notes_on_the_results": {"doubts": ["Past the top the new bond has formed, but the products are still joined. DFT didn't follow the rest of the way, so the barrier may be too low."]}, "run_times": ["a search for a fragment's layers with the learned potential PET-MAD (137 atoms): 3,325 s on 16 vCPUs (AMD EPYC).", "anneals by molecular dynamics, and relaxations with a learned potential, and not DFT (112 atoms): 113 s on one shared H100.", "relaxations with a learned potential, and not DFT (112 atoms): 1 s on one shared H100.", "rev-vdW-DF2 relaxation of a slab in our DFT code, 4 runs (112 atoms): 83 to 99 s each on 16 vCPUs (AMD EPYC).", "rev-vdW-DF2 single point on a slab in our DFT code, with a search for lower electronic states, 4 runs (112 to 134 atoms): 46 to 1,219 s each on 16 vCPUs (AMD EPYC).", "a search for a fragment's poses with the learned potential PET-MAD (121 atoms): 662 s on 16 vCPUs (AMD EPYC).", "a search for a step's saddles with the learned potential PET-MAD, 2 runs (122 to 134 atoms): 2,289 to 4,016 s each on 16 vCPUs (AMD EPYC).", "a search for a fragment's poses among spectators with the learned potential PET-MAD (133 atoms): 906 s on 16 vCPUs (AMD EPYC).", "rev-vdW-DF2 search for a saddle and its ends in our DFT code, with the learned potential PET-MAD choosing the steps (134 atoms): 2,824 s on 16 vCPUs (AMD EPYC).", "r²SCAN+rVV10 single point on a slab in our DFT code, with a search for lower electronic states, 2 runs (112 to 134 atoms): 363 to 577 s each on 16 vCPUs (AMD EPYC).", "optB88-vdW single point on a slab in our DFT code, with a search for lower electronic states, 2 runs (112 to 134 atoms): 110 to 152 s each on 16 vCPUs (AMD EPYC).", "RPBE single point on a slab in our DFT code, with a search for lower electronic states, 2 runs (112 to 134 atoms): 75 to 134 s each on 16 vCPUs (AMD EPYC).", "rev-vdW-DF2 force constants of an adsorbate by finite differences in our DFT code, 4 runs (134 atoms): 1,446 to 1,948 s each on 16 vCPUs (AMD EPYC)."]}